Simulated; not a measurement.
{"formula": "La2NiSi2", "space_group": "C2/m", "property": "band gap", "method": {"name": "HSE06, without phonons or spin–orbit coupling", "program": "dft", "known_error": "In our tests HSE06 closed several narrow gaps, of up to 0.3 eV, and an optical one of 0.75 eV. A zero can also be false where the real crystal has a lower symmetry."}, "values": {"band_gap_eV": 0.0}, "structure": {"cell": {"a": 11.128, "b": 4.208, "c": 10.84, "beta": 117.8}, "sites": [["La", "4i", 0.1127, 0, 0.4039], ["La", "4i", 0.2881, 0, 0.8577], ["Ni", "4i", 0.4574, 0, 0.1933], ["Si", "4i", 0.0352, 0, 0.9092], ["Si", "4i", 0.4027, 0, 0.3829]], "relaxed_in": "r²SCAN", "starting_structure": "a calculated one from the Alexandria database"}, "ground_state": {"method": "r²SCAN", "program": "dft", "energy_above_hull_meV_per_atom": 25, "band_gap_eV": 0.0, "magnetic_order": "none"}, "run_times": {"this_property": ["HSE06 single point with band energies (10 atoms, 100 k-points, bands at 11 k-points): 34 s on 16 vCPUs (AMD EPYC)."]}}